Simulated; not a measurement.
{"formula": "HgSe", "space_group": "P3_221", "property": "electronic permittivity and Born charges", "method": {"name": "HSE06 perturbation theory, with the ions held, on the structure from r²SCAN+rVV10", "program": "dft", "known_error": "In our tests of HSE06 on 19 crystals without moments, the electronic permittivity was typically 2% from the measured one, and at worst 35% too low."}, "notes": ["The indices and the reflectance, at normal incidence, hold well below the gap and above the vibrations, and the polarisability is by Clausius and Mossotti's relation. A single permittivity is a mean over directions, and the single index and the reflectance follow from the mean electronic permittivity. The principal indices are listed lowest first, and the birefringence is their spread.", "Tensors have x along a and y in the plane of a and b, and a Born tensor is that of the atom at its site's listed position, with a row for each direction of the field.", "The structure's stability wasn't tested in HSE06.", "The values leave out spin–orbit coupling.", "The remaining notes are on the crystal's structure and ground state.", "Without spin–orbit coupling, a narrow gap in r²SCAN+rVV10 of a compound of Sb, Te, Hg or Tl can be too wide as well as too narrow."], "caution": "Some of these results are doubtful; see the notes after them.", "values": {"electronic_permittivity": 9.27, "refractive_index": 3.04, "principal_refractive_indices": [2.927, 2.927, 3.266], "birefringence": 0.339, "reflectance_below_the_gap": 0.256, "electronic_polarisability_Å3_per_formula_unit": 9.15, "electronic_permittivity_tensor": [[8.57, 0, 0], [0, 8.57, 0], [0, 0, 10.7]], "born_charges_e": [{"site": "Hg", "mean": 2.25, "tensor": [[1.69, 0, 0], [0, 2.6, 0.17], [0, -0.45, 2.47]]}, {"site": "Se", "mean": -2.25, "tensor": [[-1.74, 0, 0], [0, -2.56, 0.27], [0, 0.38, -2.47]]}]}, "measured": ["Measured on HgSe (zincblende, F-43m): electronic permittivity 15.9.", "Measured on HgSe (F-43m): electronic permittivity 12.", "Measured on HgSe (F-43m): refractive index 3.46 (at 589 nm)."], "structure": {"cell": {"a": 4.298, "c": 9.795}, "sites": [["Hg", "3a", 0.304, 0, "2/3"], ["Se", "3b", 0.4857, 0, "1/6"]], "relaxed_in": "r²SCAN+rVV10", "starting_structure": "a calculated one from the Materials Project"}, "ground_state": {"method": "r²SCAN+rVV10", "program": "dft", "energy_above_hull_meV_per_atom": 0, "magnetic_order": "none"}, "notes_on_the_results": {"notes": ["Where the gap without exact exchange is narrow or closed, as it is here, HSE06's electronic permittivity can be far off."]}, "run_times": {"this_property": ["HSE06 single point (6 atoms, 75 k-points): 19 s on 16 vCPUs (AMD EPYC).", "HSE06 DFPT permittivity and Born charges with their ground state (6 atoms, 75 k-points, 144-point k-mesh for the field's response in a reduced basis, 18-point k-mesh for the exact exchange in that response): 22 min on 32 vCPUs (Intel Xeon).", "Together these used 12 vCPU-hours."]}}